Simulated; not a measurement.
{"formula": "Lu6Fe23", "space_group": "Fm-3m", "property": "magnetic ground state among collinear orders", "method": {"name": "r²SCAN", "program": "dft", "known_error": "On metals of V to Ni other than oxides and halides in our tests, it told rightly whether a magnet has a net moment or is an antiferromagnet in 82 of 96, made strong magnets' net moments 14% too large on average, and gave moments to 13 of 22 that have no magnetic order. Its competing phases and elements may have used any of our builds. Put on one zero, their energies agreed within 0.13 meV per atom in nine of ten, but about one magnetic run in fifty ended in another state."}, "notes": ["The moments are spins alone, and a site's is that within a sphere whose radius is about 0.4 of its atom's shortest bond.", "A label such as Fe1 counts that element's sites, in the structure's order.", "The polarisation is averaged over about 0.1 eV.", "Moments that are too large can reverse the polarisation's sign, as they do in iron.", "In our tests r²SCAN made most magnetic metals' net moments too large, a few by over half. A weak moment can be several times too large, and even a large one may not be real."], "caution": "Some of these results are doubtful; see the notes after them.", "structure": {"cell": {"a": 11.934}, "sites": [["Lu", "24e", 0.2914, 0, 0], ["Fe", "4a", 0, 0, 0], ["Fe", "24d", 0, 0.25, 0.25], ["Fe", "32f", 0.1217, 0.1217, 0.1217], ["Fe", "32f", 0.3252, 0.3252, 0.3252]], "relaxed_in": "r²SCAN", "starting_structure": "a calculated one from the Materials Project"}, "values": {"magnetic_order": "ferromagnetic", "kind_of_order_is_decided_in_this_method": true, "net_moment_μB_per_formula_unit": 54.28, "magnetisation_T": 1.49, "site_moments_μB": {"Lu": -0.3, "Fe1": 2.63, "Fe2": 2.56, "Fe3": 2.84, "Fe4": 2.67}, "spin_polarisation_at_fermi_level_percent": 9, "list_of_orders": [{"order": "parallel spins", "energy_meV_per_magnetic_atom": 0}, {"order": "spins opposed in none of the Fe2–Fe4 pairs at 2.44 Å, all of the Fe1–Fe3 pairs at 2.52 Å, none of the Fe3–Fe4 pairs at 2.59 Å and all of the Fe1–Fe2 pairs at 4.22 Å", "energy_meV_per_magnetic_atom": 58}, {"order": "spins opposed in half of the Fe2–Fe4 pairs at 2.44 Å, half of the Fe1–Fe3 pairs at 2.52 Å, none of the Fe3–Fe4 pairs at 2.59 Å and 1/3 of the Fe1–Fe2 pairs at 4.22 Å", "energy_meV_per_magnetic_atom": 231}, {"order": "spins opposed in all of the Fe2–Fe4 pairs at 2.44 Å, none of the Fe1–Fe3 pairs at 2.52 Å, all of the Fe3–Fe4 pairs at 2.59 Å and none of the Fe1–Fe2 pairs at 4.22 Å", "energy_meV_per_magnetic_atom": 324}]}, "ground_state": {"method": "r²SCAN", "program": "dft", "energy_above_hull_meV_per_atom": 0}, "notes_on_the_results": {"notes": ["By their coarse meshes of k-points, the list's energies can be several meV off.", "The opposed moments on Lu are too small to count in the order's name, and over 0.5 μB they would make it ferrimagnetic.", "This is the lowest state found from 14 collinear starts. The list's distances and energies, per Fe, are from rougher runs with fewer k-points, on the structure relaxed from parallel spins. The list leaves out further states, from +238 up."]}}